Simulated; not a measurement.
{"formula": "TmSnGe", "space_group": "Cmcm", "property": "electric field gradients and quadrupole couplings", "method": {"name": "r²SCAN", "program": "our DFT code", "known_error": "In our tests on 74 crystals, 83 quadrupole couplings of various elements lay typically 10% from the measured ones, and within 25% four times in five, though small ones can be far off."}, "notes": ["The gradients are for atoms at rest. Vzz is the tensor's principal value of largest size. A coupling is the size of eQVzz/h, for the isotope's tabulated quadrupole moment Q (Stone, IAEA, INDC(NDS)-0833, 2021).", "Spin–orbit coupling is left out, which can move the gradients at and beside Sn. In our tests it moved some heavy elements' by next to nothing, and Bi's in Bi₂Se₃ by over half.", "In our tests on five metals of lanthanides with 4f in the core, each relaxed in both codes, our DFT code's and VASP's gradients at atoms other than the lanthanide and Pt differed by up to a quarter, and small ones and their asymmetries by more.", "Any hyperfine field from the 4f moments of Tm is left out.", "The remaining notes are on the crystal's structure and ground state.", "Tm is calculated as trivalent, with its 4f electrons held in the core, so their moment and levels are left out. Its PAW file is pslibrary's, regenerated with an added f projector that was set by agreement with VASP.", "r²SCAN puts grey tin, the reference for Sn, about 0.1 eV per atom too far below white tin, the metal (against the real difference in Mehl et al., arXiv:2010.07168). So a metal's formation energy can be about 0.1 eV too high for each Sn atom, as our fit to measured intermetallics also finds, with a wide scatter. That changes its energy above the hull only where elemental Sn is a competing phase.", "The ground state's values with spin–orbit coupling are our DFT code's without it, plus the changes that VASP finds in r²SCAN, since our DFT code can't add it with our PAW files that hold 4f electrons in the core."], "caution": "Some of these results are doubtful; see the notes after them.", "structure": {"cell": {"a": 4.216, "b": 16.208, "c": 4.01}, "sites": [["Tm", "4c", 0, 0.0948, 0.25], ["Sn", "4c", 0, 0.7444, 0.25], ["Ge", "4c", 0, 0.4475, 0.25]], "relaxed_in": "r²SCAN", "starting_structure": "a calculated one from the Open Quantum Materials Database"}, "values": {"sites": {"Tm": {"Vzz_1e21_V_per_m2": null}, "Sn": {"Vzz_1e21_V_per_m2": -16.2, "asymmetry": 0.13}, "Ge": {"Vzz_1e21_V_per_m2": -10.9, "asymmetry": 0.74, "Vzz_axis": "along a", "isotope": "73Ge", "quadrupole_coupling_size_MHz": 51.8, "highest_NQR_line_MHz": 8.24}}}, "ground_state": {"method": "r²SCAN", "program": "our DFT code", "energy_above_hull_meV_per_atom": 2, "magnetic_order_without_4f_moments": "none"}, "notes_on_the_results": {"notes": ["In 10²¹ V/m², Vzz comes out as −2.84 (asymmetry 0.87) at Tm. That isn't given as a value, since the 4f electrons are frozen as a round shell, which leaves out their own gradient.", "By Löwdin's projections, Ge's p orbital along the axis of Vzz holds 1.12 electrons, and the two across it 0.87 each on average. These counts move charge from anions to cations, so they compare only between sites with like neighbours, and to about 0.03 electron. In our tests such counts followed large changes of a gradient, but not always those of about 10%.", "At Sn, a coarser mesh of k-points may change the gradient by up to a quarter, or by 0.04 × 10²¹ V/m² where it is small.", "Where the asymmetry is near 1, Vzz's sign and axis say little."]}, "run_times": {"this_property": ["Our DFT code, r²SCAN single point with electric field gradients (6 atoms, 2,940 k-points): 15 s on 16 vCPUs (AMD EPYC).", "Our DFT code, r²SCAN single point with electric field gradients (6 atoms, 1,350 k-points): 28 s on 4 vCPUs (AMD EPYC).", "Our DFT code, r²SCAN single point (6 atoms, 630 k-points): 18 s on 4 vCPUs (AMD EPYC).", "Together these used 7.1 vCPU-minutes."]}}